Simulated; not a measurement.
{"series": "Wet etching of Ge(OH)₃–OH, with 3 further water molecules", "what_changes": "the etchant", "about": "These values are gathered from the members' own records, and the series may have further members that aren't given here. A pair of members is compared in the methods that have both. The methods disagree on it if two put it in opposite orders, each by more than any stated margin, and it's otherwise too close to tell if one is within that margin. Signs are counted likewise. A percentage is null where the mean size is within the margin. Agreement between methods doesn't show that they're right.", "quantities": [{"quantity": "the free-energy barrier at 25 °C, in kJ/mol, as the largest rise from the separate reactants, their complex or an intermediate", "methods_and_checks": ["Each cluster is a free molecule, whose name gives the bond that breaks after a dash, or as atoms 1 and 2 of its SMILES, and one step's rate isn't a film's etch rate. The functionals' values are def2-TZVPD single points by PySCF 2.15.1, in SMD water unless another continuum is named, on B3LYP-D4's structures, which a learned potential proposed, and with B3LYP-D4's vibrations. Any CCSD(T) is Psi4 1.11's DLPNO, with MP2's correction to the basis limit and ωB97M-V's solvation. The separate reactants are the cluster alone, and the etchant with its waters, each at 1 mol/L but for water, which is pure. Every method's barrier is along the path whose top is the lowest found by ωB97M-V, though it may start from a minimum beside that path, and every method's highest free energy is on that same path, which needn't be the lowest by the other methods. These calculations missed their check against measurements. ωB97M-V's barriers are 13 kJ/mol (17%) off on average for molecules in water, and order 49 of 53 clearly different pairs rightly, but its differences are about as far off as the measured ones are large. Against films' etch rates it's 27 kJ/mol (30%) off for Si, Ge and their compounds, and 44 (54%) too low for metals' oxides. It orders only 24 of 35 clear pairs of films rightly, and wrongly makes nitride faster than silica in dilute HF, and Ge slower than Si in H₂O₂.", {"for": ["OH⁻", "H₃O⁺ (hydrolysis)"], "about": "Water's own path also runs in such a bath, so a barrier above water's doesn't mean that this etchant slows the step."}, {"for": ["H₃O⁺ (hydrolysis)"], "about": "H₃O⁺ has to stay beside the bond, and one of its own few waters attacks, so its barrier is probably higher than in a bath. "}, {"for": ["HF with H₃O⁺", "HCl"], "about": "The etchant's parts start together, and the cost of bringing them together from a dilute bath is left out."}], "members": [{"member": "water", "note": "Associative.", "ωB97M-V": 61.6, "PBE0-D3(BJ)": 57.2, "r²SCAN-D4": 44.1, "LC-ωPBE-D3(BJ)": 63.9, "ωB97M-V in C-PCM": 65.7}, {"member": "OH⁻", "note": "Associative.", "ωB97M-V": 43.4, "PBE0-D3(BJ)": 36.5, "LC-ωPBE-D3(BJ)": 40.3, "CCSD(T)": 42.4, "ωB97M-V in C-PCM": 37.3}, {"member": "H₃O⁺ (hydrolysis)", "note": "Associative.", "PBE0-D3(BJ)": 45.6, "r²SCAN-D4": 37.0, "LC-ωPBE-D3(BJ)": 50.9, "ωB97M-V in C-PCM": 46.6}, {"member": "HF", "note": "Associative.", "ωB97M-V": 38.7, "PBE0-D3(BJ)": 38.9, "r²SCAN-D4": 28.3, "LC-ωPBE-D3(BJ)": 42.2, "CCSD(T)": 52.3, "ωB97M-V in C-PCM": 40.6}, {"member": "F⁻", "note": "Associative.", "ωB97M-V": 70.7, "PBE0-D3(BJ)": 65.2, "r²SCAN-D4": 54.3, "LC-ωPBE-D3(BJ)": 78.4, "CCSD(T)": 77.6, "ωB97M-V in C-PCM": 58.0}, {"member": "HF₂⁻", "note": "Associative.", "ωB97M-V": 36.1, "PBE0-D3(BJ)": 36.9, "r²SCAN-D4": 29.3, "LC-ωPBE-D3(BJ)": 44.2, "ωB97M-V in C-PCM": 20.5}, {"member": "HF with H₃O⁺", "note": "Associative. Its zero leaves out the coming together of HF and H₃O⁺ from a dilute bath, whose free energy is +21 kJ/mol by ωB97M-V at 1 mol/L, from three waters round each.", "ωB97M-V": 33.6, "PBE0-D3(BJ)": 35.8, "r²SCAN-D4": 26.5, "LC-ωPBE-D3(BJ)": 39.1, "ωB97M-V in C-PCM": 34.6}, {"member": "H₃PO₄", "note": "Associative.", "ωB97M-V": 38.7, "PBE0-D3(BJ)": 32.9, "r²SCAN-D4": 23.3, "LC-ωPBE-D3(BJ)": 39.6, "ωB97M-V in C-PCM": 25.3}, {"member": "HCl", "note": "Associative. Its zero leaves out the coming together of Cl⁻ and H₃O⁺ from a dilute bath, whose free energy is +22 kJ/mol by ωB97M-V at 1 mol/L, from three waters round each.", "ωB97M-V": 25.0, "PBE0-D3(BJ)": 25.1, "r²SCAN-D4": 24.7, "LC-ωPBE-D3(BJ)": 31.2, "ωB97M-V in C-PCM": 20.2}, {"member": "H₂O₂, keeping its O–O bond", "note": "Associative.", "ωB97M-V": 55.5, "PBE0-D3(BJ)": 50.3, "r²SCAN-D4": 38.8, "LC-ωPBE-D3(BJ)": 58.9, "ωB97M-V in C-PCM": 51.8}]}, {"quantity": "the path's highest free energy above the separate reactants at 25 °C, in kJ/mol", "methods_and_checks": ["Each cluster is a free molecule, whose name gives the bond that breaks after a dash, or as atoms 1 and 2 of its SMILES, and one step's rate isn't a film's etch rate. The functionals' values are def2-TZVPD single points by PySCF 2.15.1, in SMD water unless another continuum is named, on B3LYP-D4's structures, which a learned potential proposed, and with B3LYP-D4's vibrations. Any CCSD(T) is Psi4 1.11's DLPNO, with MP2's correction to the basis limit and ωB97M-V's solvation. The separate reactants are the cluster alone, and the etchant with its waters, each at 1 mol/L but for water, which is pure. Every method's barrier is along the path whose top is the lowest found by ωB97M-V, though it may start from a minimum beside that path, and every method's highest free energy is on that same path, which needn't be the lowest by the other methods. These calculations missed their check against measurements. ωB97M-V's barriers are 13 kJ/mol (17%) off on average for molecules in water, and order 49 of 53 clearly different pairs rightly, but its differences are about as far off as the measured ones are large. Against films' etch rates it's 27 kJ/mol (30%) off for Si, Ge and their compounds, and 44 (54%) too low for metals' oxides. It orders only 24 of 35 clear pairs of films rightly, and wrongly makes nitride faster than silica in dilute HF, and Ge slower than Si in H₂O₂.", {"for": ["OH⁻", "H₃O⁺ (hydrolysis)"], "about": "Water's own path also runs in such a bath, so a barrier above water's doesn't mean that this etchant slows the step."}, {"for": ["H₃O⁺ (hydrolysis)"], "about": "H₃O⁺ has to stay beside the bond, and one of its own few waters attacks, so its barrier is probably higher than in a bath. "}, {"for": ["HF with H₃O⁺", "HCl"], "about": "The etchant's parts start together, and the cost of bringing them together from a dilute bath is left out."}], "members": [{"member": "water", "ωB97M-V": 61.6, "PBE0-D3(BJ)": 57.2, "r²SCAN-D4": 44.1, "LC-ωPBE-D3(BJ)": 63.9, "ωB97M-V in C-PCM": 65.7}, {"member": "OH⁻", "ωB97M-V": 27.6, "PBE0-D3(BJ)": 28.9, "LC-ωPBE-D3(BJ)": 35.2, "CCSD(T)": 35.1, "ωB97M-V in C-PCM": 15.3}, {"member": "H₃O⁺ (hydrolysis)", "PBE0-D3(BJ)": 45.6, "r²SCAN-D4": 37.0, "LC-ωPBE-D3(BJ)": 50.9, "ωB97M-V in C-PCM": 46.6}, {"member": "HF", "ωB97M-V": 38.7, "PBE0-D3(BJ)": 38.9, "r²SCAN-D4": 28.3, "LC-ωPBE-D3(BJ)": 42.2, "CCSD(T)": 52.3, "ωB97M-V in C-PCM": 40.6}, {"member": "F⁻", "ωB97M-V": 70.7, "PBE0-D3(BJ)": 65.2, "r²SCAN-D4": 54.3, "LC-ωPBE-D3(BJ)": 78.4, "CCSD(T)": 77.6, "ωB97M-V in C-PCM": 53.1}, {"member": "HF₂⁻", "ωB97M-V": 36.1, "PBE0-D3(BJ)": 36.9, "r²SCAN-D4": 29.3, "LC-ωPBE-D3(BJ)": 44.2, "ωB97M-V in C-PCM": 20.5}, {"member": "HF with H₃O⁺", "ωB97M-V": 33.6, "PBE0-D3(BJ)": 35.8, "r²SCAN-D4": 26.5, "LC-ωPBE-D3(BJ)": 39.1, "ωB97M-V in C-PCM": 34.6}, {"member": "H₃PO₄", "ωB97M-V": 38.7, "PBE0-D3(BJ)": 32.9, "r²SCAN-D4": 23.3, "LC-ωPBE-D3(BJ)": 39.6, "ωB97M-V in C-PCM": 25.3}, {"member": "HCl", "ωB97M-V": 25.0, "PBE0-D3(BJ)": 25.1, "r²SCAN-D4": 24.7, "LC-ωPBE-D3(BJ)": 31.2, "ωB97M-V in C-PCM": 20.2}, {"member": "H₂O₂, keeping its O–O bond", "ωB97M-V": 55.5, "PBE0-D3(BJ)": 50.3, "r²SCAN-D4": 38.8, "LC-ωPBE-D3(BJ)": 58.9, "ωB97M-V in C-PCM": 51.8}]}, {"quantity": "the free energy of the whole reaction with the neutral reagent, between separate molecules with no explicit water at 25 °C, in kJ/mol", "methods_and_checks": ["Each cluster is a free molecule, whose name gives the bond that breaks after a dash, or as atoms 1 and 2 of its SMILES, and one step's rate isn't a film's etch rate. The functionals' values are def2-TZVPD single points by PySCF 2.15.1, in SMD water unless another continuum is named, on B3LYP-D4's structures, which a learned potential proposed, and with B3LYP-D4's vibrations. Any CCSD(T) is Psi4 1.11's DLPNO, with MP2's correction to the basis limit and ωB97M-V's solvation. The separate reactants are the cluster alone, and the etchant with its waters, each at 1 mol/L but for water, which is pure.", "Against eight measured equilibria, ωB97M-V's net reactions are 28 kJ/mol (109%) too favourable for the four in which HF replaces a borate's OH, and 6 (47%) off on average for the rest.", {"for": ["HF"], "about": "Against the NBS tables (Wagman et al., J. Phys. Chem. Ref. Data 11, Suppl. 2, 1982), ωB97M-V in SMD hydrates a lone HF 14 kJ/mol (43%) too weakly, and a water 4 kJ/mol (16%) too strongly, which by itself makes the side with HF too high."}], "members": [{"member": "HF", "ωB97M-V": -21.9, "PBE0-D3(BJ)": -20.6, "r²SCAN-D4": -23.5, "LC-ωPBE-D3(BJ)": -21.7, "CCSD(T)": -18.6, "ωB97M-V in C-PCM": -19.1}, {"member": "H₃PO₄", "ωB97M-V": 6.2, "PBE0-D3(BJ)": 5.7, "r²SCAN-D4": 7.5, "LC-ωPBE-D3(BJ)": 5.2, "CCSD(T)": 6.2, "ωB97M-V in C-PCM": 7.5}, {"member": "HCl", "ωB97M-V": -26.3, "PBE0-D3(BJ)": -31.4, "r²SCAN-D4": -27.3, "LC-ωPBE-D3(BJ)": -24.9, "CCSD(T)": -25.0, "ωB97M-V in C-PCM": -21.9}, {"member": "H₂O₂, keeping its O–O bond", "ωB97M-V": 21.4, "PBE0-D3(BJ)": 22.2, "r²SCAN-D4": 18.5, "LC-ωPBE-D3(BJ)": 23.5, "CCSD(T)": 19.6, "ωB97M-V in C-PCM": 20.4}], "agreement": {"margin": 4.0, "all methods": {"on_each_member's_sign": {"agree": 4, "disagree": 0}, "on_each_pair's_order": {"agree": 5, "disagree": 0, "too_close_to_tell": 1}}, "PBE0-D3(BJ) against ωB97M-V": {"on_each_member's_sign": {"agree": 4, "disagree": 0}, "on_each_pair's_order": {"agree": 6, "disagree": 0}, "mean_difference": -0.875, "mean_absolute_difference_as_percent_of_the_mean_size": 10.2, "mean_absolute_difference_in_changes_between_members_as_percent_of_their_mean_size": 12.0}, "r²SCAN-D4 against ωB97M-V": {"on_each_member's_sign": {"agree": 4, "disagree": 0}, "on_each_pair's_order": {"agree": 5, "disagree": 0, "too_close_to_tell": 1}, "mean_difference": -1.05, "mean_absolute_difference_as_percent_of_the_mean_size": 9.0, "mean_absolute_difference_in_changes_between_members_as_percent_of_their_mean_size": 7.7}, "LC-ωPBE-D3(BJ) against ωB97M-V": {"on_each_member's_sign": {"agree": 4, "disagree": 0}, "on_each_pair's_order": {"agree": 5, "disagree": 0, "too_close_to_tell": 1}, "mean_difference": 0.675, "mean_absolute_difference_as_percent_of_the_mean_size": 6.2, "mean_absolute_difference_in_changes_between_members_as_percent_of_their_mean_size": 6.1}, "CCSD(T) against ωB97M-V": {"on_each_member's_sign": {"agree": 4, "disagree": 0}, "on_each_pair's_order": {"agree": 6, "disagree": 0}, "mean_difference": 0.7, "mean_absolute_difference_as_percent_of_the_mean_size": 8.4, "mean_absolute_difference_in_changes_between_members_as_percent_of_their_mean_size": 9.7}, "ωB97M-V in C-PCM against ωB97M-V": {"on_each_member's_sign": {"agree": 4, "disagree": 0}, "on_each_pair's_order": {"agree": 5, "disagree": 0, "too_close_to_tell": 1}, "mean_difference": 1.87, "mean_absolute_difference_as_percent_of_the_mean_size": 12.5, "mean_absolute_difference_in_changes_between_members_as_percent_of_their_mean_size": 10.3}}}]}